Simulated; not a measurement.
{"formula": "ZrTa2Te6", "space_group": "C2/m", "property": "band gap", "method": {"name": "HSE06, without phonons or spin–orbit coupling", "program": "dft", "known_error": "In our tests HSE06 closed several narrow gaps, of up to 0.3 eV, and an optical one of 0.75 eV. A zero can also be false where the real crystal has a lower symmetry."}, "notes": ["The calculation keeps the crystal's symmetry, so it could miss a gap that needs orbitals or charges to order, or atoms to pair."], "structure": {"cell": {"a": 15.192, "b": 3.78, "c": 9.489, "beta": 110.56}, "sites": [["Zr", "2a", 0, 0, 0], ["Ta", "4i", 0.3288, 0, 0.6585], ["Te", "4i", 0.0293, 0, 0.3165], ["Te", "4i", 0.3101, 0, 0.3567], ["Te", "4i", 0.3524, 0, 0.9688]], "relaxed_in": "r²SCAN+rVV10", "starting_structure": "a calculated one from the Alexandria database"}, "values": {"band_gap_eV": 0.0, "band_gap_with_spin_orbit_eV": null}, "ground_state": {"method": "r²SCAN+rVV10", "program": "dft", "energy_above_hull_meV_per_atom": 42, "band_gap_eV": 0.0, "band_gap_with_spin_orbit_eV": 0.0, "magnetic_order": "none"}, "notes_on_the_results": {"notes": ["HSE06 with spin–orbit coupling wasn't run, since so plain a metal would have no gap with it either."]}, "run_times": {"this_property": ["HSE06 single point with band energies (9 atoms, 60 k-points, bands at 11 k-points): 34 s on 16 vCPUs (AMD EPYC).", "HSE06 single point (9 atoms, 60 k-points): 27 s on 16 vCPUs (AMD EPYC).", "Together these used 16 vCPU-minutes."]}}